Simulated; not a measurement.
{"formula": "CuAlO(AsO4)", "space_group": "P2_1/c", "property": "infrared spectrum", "method": {"name": "r²SCAN, from the harmonic vibrations at Γ and the Born charges, with those charges from Berry phases, and with the electronic permittivity in HSE06", "program": "dft", "known_error": "In our tests of r²SCAN on 200 measured infrared and Raman lines of 41 crystals, half of the frequencies were within 1.6% and nine in ten within 7%, soft ones worst, but no intensity was compared with a measurement; none of those tests was on a magnet."}, "notes": ["In our tests HSE06's electronic permittivity was 5% below the measured one in MnO, and 7 to 25% below PBEsol+U's in four oxides.", "By symmetry, the optical modes are 24Ag + 24Bg, seen in Raman spectra alone; and 23Au + 22Bu, seen in infrared spectra alone.", "Only a few kinds of bond are examined in naming a mode's motion, so it may also stretch others.", "The lines are at their harmonic, transverse frequencies. Stability away from Γ wasn't calculated. Intensities are areas, averaged over directions and for a mole of the formula as it's written. A relative one has the largest as 100, and is null where symmetry forbids the line. Brackets give the direction of the field that is absorbed. Only the main shares of the kinetic energy are given.", "The remaining notes are on the crystal's structure and ground state.", "r²SCAN can choose the wrong magnetic order, or give one to a crystal that really has none."], "caution": "Some of these results are doubtful; see the notes after them.", "values": {"infrared_active_lines": 45, "strongest_line_cm-1": 650, "its_intensity_km_per_mol": 591, "total_intensity_km_per_mol": 4718, "highest_polar_longitudinal_frequency_cm-1": 1019, "lines": [{"frequency_cm-1": 68, "symmetry": "Ag", "relative_intensity": null, "raman_active": true, "kinetic_energy": "O 35%, As 31%, Cu 23%"}, {"frequency_cm-1": 92, "symmetry": "Au (∥ b)", "relative_intensity": 0, "raman_active": false, "kinetic_energy": "Cu 64%, O 19%, As 16%"}, {"frequency_cm-1": 102, "symmetry": "Bg", "relative_intensity": null, "raman_active": true, "kinetic_energy": "Cu 78%"}, {"frequency_cm-1": 105, "symmetry": "Bu (⊥ b)", "relative_intensity": 4, "raman_active": false, "kinetic_energy": "O 54%, Cu 32%"}, {"frequency_cm-1": 108, "symmetry": "Ag", "relative_intensity": null, "raman_active": true, "kinetic_energy": "O 47%, Cu 24%, As 23%"}, {"frequency_cm-1": 116, "symmetry": "Bg", "relative_intensity": null, "raman_active": true, "kinetic_energy": "O 54%, As 34%"}, {"frequency_cm-1": 119, "symmetry": "Au (∥ b)", "relative_intensity": 0, "raman_active": false, "kinetic_energy": "As 36%, Cu 32%, O 30%"}, {"frequency_cm-1": 122, "symmetry": "Bu (⊥ b)", "relative_intensity": 2, "raman_active": false, "kinetic_energy": "O 41%, Cu 35%, As 17%"}, {"frequency_cm-1": 123, "symmetry": "Ag", "relative_intensity": null, "raman_active": true, "kinetic_energy": "O 37%, Cu 29%, Al 21%"}, {"frequency_cm-1": 126, "symmetry": "Au (∥ b)", "relative_intensity": 0, "raman_active": false, "kinetic_energy": "O 46%, As 36%"}, {"frequency_cm-1": 128, "symmetry": "Bg", "relative_intensity": null, "raman_active": true, "kinetic_energy": "O 64%, As 25%"}, {"frequency_cm-1": 133, "symmetry": "Ag", "relative_intensity": null, "raman_active": true, "kinetic_energy": "O 44%, Cu 27%, As 23%"}, {"frequency_cm-1": 147, "symmetry": "Ag", "relative_intensity": null, "raman_active": true, "kinetic_energy": "O 61%, Cu 21%"}, {"frequency_cm-1": 147, "symmetry": "Bg", "relative_intensity": null, "raman_active": true, "kinetic_energy": "O 40%, As 34%"}, {"frequency_cm-1": 156, "symmetry": "Bu (⊥ b)", "relative_intensity": 0, "raman_active": false, "kinetic_energy": "O 49%, As 32%"}, {"frequency_cm-1": 164, "symmetry": "Au (∥ b)", "relative_intensity": 0, "raman_active": false, "kinetic_energy": "O 57%, Cu 31%"}, {"frequency_cm-1": 164, "symmetry": "Ag", "relative_intensity": null, "raman_active": true, "kinetic_energy": "Cu 35%, As 33%, O 27%"}, {"frequency_cm-1": 175, "symmetry": "Bu (⊥ b)", "relative_intensity": 4, "raman_active": false, "kinetic_energy": "O 39%, Cu 32%, As 20%"}, {"frequency_cm-1": 176, "symmetry": "Bg", "relative_intensity": null, "raman_active": true, "kinetic_energy": "Cu 45%, O 41%"}, {"frequency_cm-1": 183, "symmetry": "Au (∥ b)", "relative_intensity": 1, "raman_active": false, "kinetic_energy": "O 45%, Cu 36%"}, {"frequency_cm-1": 184, "symmetry": "Ag", "relative_intensity": null, "raman_active": true, "kinetic_energy": "O 77%"}, {"frequency_cm-1": 194, "symmetry": "Bu (⊥ b)", "relative_intensity": 1, "raman_active": false, "kinetic_energy": "O 59%, Cu 29%"}, {"frequency_cm-1": 209, "symmetry": "Bg", "relative_intensity": null, "raman_active": true, "kinetic_energy": "O 37%, Cu 26%, As 25%"}, {"frequency_cm-1": 215, "symmetry": "Bg", "relative_intensity": null, "raman_active": true, "kinetic_energy": "O 37%, Cu 32%, As 19%"}, {"frequency_cm-1": 219, "symmetry": "Ag", "relative_intensity": null, "raman_active": true, "kinetic_energy": "O 66%, Cu 22%"}, {"frequency_cm-1": 221, "symmetry": "Bg", "relative_intensity": null, "raman_active": true, "kinetic_energy": "O 64%, As 27%"}, {"frequency_cm-1": 230, "symmetry": "Au (∥ b)", "relative_intensity": 0, "raman_active": false, "kinetic_energy": "O 65%, As 17%"}, {"frequency_cm-1": 241, "symmetry": "Bu (⊥ b)", "relative_intensity": 1, "raman_active": false, "kinetic_energy": "O 63%, Al 17%"}, {"frequency_cm-1": 256, "symmetry": "Bu (⊥ b)", "relative_intensity": 10, "raman_active": false, "kinetic_energy": "O 56%, Cu 35%"}, {"frequency_cm-1": 257, "symmetry": "Au (∥ b)", "relative_intensity": 1, "raman_active": false, "kinetic_energy": "O 52%, Cu 33%"}, {"frequency_cm-1": 268, "symmetry": "Au (∥ b)", "relative_intensity": 0, "raman_active": false, "kinetic_energy": "O 75%, Cu 16%"}, {"frequency_cm-1": 274, "symmetry": "Ag", "relative_intensity": null, "raman_active": true, "kinetic_energy": "Cu 41%, O 28%, As 24%"}, {"frequency_cm-1": 277, "symmetry": "Bg", "relative_intensity": null, "raman_active": true, "kinetic_energy": "O 46%, Cu 43%"}, {"frequency_cm-1": 279, "symmetry": "Bu (⊥ b)", "relative_intensity": 7, "raman_active": false, "kinetic_energy": "O 86%"}, {"frequency_cm-1": 280, "symmetry": "Ag", "relative_intensity": null, "raman_active": true, "kinetic_energy": "O 42%, Cu 35%"}, {"frequency_cm-1": 291, "symmetry": "Au (∥ b)", "relative_intensity": 0, "raman_active": false, "kinetic_energy": "O 67%, Al 19%"}, {"frequency_cm-1": 294, "symmetry": "Bu (⊥ b)", "relative_intensity": 12, "raman_active": false, "kinetic_energy": "O 49%, As 33%, Cu 15%"}, {"frequency_cm-1": 296, "symmetry": "Bg", "relative_intensity": null, "raman_active": true, "kinetic_energy": "O 73%, Cu 17%"}, {"frequency_cm-1": 306, "symmetry": "Ag", "relative_intensity": null, "raman_active": true, "kinetic_energy": "O 70%, Al 27%"}, {"frequency_cm-1": 319, "symmetry": "Au (∥ b)", "relative_intensity": 21, "raman_active": false, "kinetic_energy": "O 87%"}, {"frequency_cm-1": 325, "symmetry": "Bu (⊥ b)", "relative_intensity": 26, "raman_active": false, "kinetic_energy": "O 83%"}, {"frequency_cm-1": 329, "symmetry": "Ag", "relative_intensity": null, "raman_active": true, "kinetic_energy": "O 78%"}, {"frequency_cm-1": 338, "symmetry": "Bg", "relative_intensity": null, "raman_active": true, "kinetic_energy": "O 84%"}, {"frequency_cm-1": 349, "symmetry": "Ag", "relative_intensity": null, "raman_active": true, "kinetic_energy": "O 76%"}, {"frequency_cm-1": 353, "symmetry": "Bu (⊥ b)", "relative_intensity": 5, "raman_active": false, "kinetic_energy": "O 56%, As 23%"}, {"frequency_cm-1": 357, "symmetry": "Au (∥ b)", "relative_intensity": 2, "raman_active": false, "kinetic_energy": "O 57%, Al 20%, As 20%"}, {"frequency_cm-1": 366, "symmetry": "Bg", "relative_intensity": null, "raman_active": true, "kinetic_energy": "O 73%"}, {"frequency_cm-1": 370, "symmetry": "Ag", "relative_intensity": null, "raman_active": true, "kinetic_energy": "O 71%, As 17%"}, {"frequency_cm-1": 383, "symmetry": "Au (∥ b)", "relative_intensity": 0, "raman_active": false, "kinetic_energy": "O 74%, As 15%"}, {"frequency_cm-1": 384, "symmetry": "Bu (⊥ b)", "relative_intensity": 11, "raman_active": false, "kinetic_energy": "O 55%, Al 29%"}, {"frequency_cm-1": 392, "symmetry": "Bg", "relative_intensity": null, "raman_active": true, "kinetic_energy": "O 74%"}, {"frequency_cm-1": 418, "symmetry": "Bu (⊥ b)", "relative_intensity": 16, "raman_active": false, "kinetic_energy": "O 75%"}, {"frequency_cm-1": 433, "symmetry": "Au (∥ b)", "relative_intensity": 3, "raman_active": false, "kinetic_energy": "O 68%"}, {"frequency_cm-1": 442, "symmetry": "Bg", "relative_intensity": null, "raman_active": true, "kinetic_energy": "O 79%"}, {"frequency_cm-1": 449, "symmetry": "Ag", "relative_intensity": null, "raman_active": true, "kinetic_energy": "O 62%, As 15%"}, {"frequency_cm-1": 476, "symmetry": "Bg", "relative_intensity": null, "raman_active": true, "kinetic_energy": "O 67%"}, {"frequency_cm-1": 477, "symmetry": "Au (∥ b)", "relative_intensity": 6, "raman_active": false, "kinetic_energy": "O 60%, Al 32%"}, {"frequency_cm-1": 501, "symmetry": "Ag", "relative_intensity": null, "raman_active": true, "kinetic_energy": "O 81%"}, {"frequency_cm-1": 504, "symmetry": "Bg", "relative_intensity": null, "raman_active": true, "kinetic_energy": "O 71%, Al 20%"}, {"frequency_cm-1": 508, "symmetry": "Ag", "relative_intensity": null, "raman_active": true, "kinetic_energy": "O 86%"}, {"frequency_cm-1": 524, "symmetry": "Bg", "relative_intensity": null, "raman_active": true, "kinetic_energy": "O 65%, Al 29%"}, {"frequency_cm-1": 524, "symmetry": "Bu (⊥ b)", "relative_intensity": 9, "raman_active": false, "kinetic_energy": "O 78%"}, {"frequency_cm-1": 531, "symmetry": "Au (∥ b)", "relative_intensity": 24, "raman_active": false, "kinetic_energy": "O 85%"}, {"frequency_cm-1": 549, "symmetry": "Bu (⊥ b)", "relative_intensity": 16, "raman_active": false, "kinetic_energy": "O 78%"}, {"frequency_cm-1": 559, "symmetry": "Au (∥ b)", "relative_intensity": 30, "raman_active": false, "kinetic_energy": "O 55%, Al 32%"}, {"frequency_cm-1": 580, "symmetry": "Au (∥ b)", "relative_intensity": 15, "raman_active": false, "kinetic_energy": "O 54%, Al 33%"}, {"frequency_cm-1": 600, "symmetry": "Bu (⊥ b)", "relative_intensity": 14, "raman_active": false, "kinetic_energy": "O 55%, Al 39%"}, {"frequency_cm-1": 627, "symmetry": "Ag", "relative_intensity": null, "raman_active": true, "kinetic_energy": "Al 44%, O 43%", "motion": "stretches Al–O"}, {"frequency_cm-1": 631, "symmetry": "Bg", "relative_intensity": null, "raman_active": true, "kinetic_energy": "Al 45%, O 42%", "motion": "stretches Al–O"}, {"frequency_cm-1": 650, "symmetry": "Ag", "relative_intensity": null, "raman_active": true, "kinetic_energy": "O 52%, Al 42%", "motion": "stretches Al–O"}, {"frequency_cm-1": 650, "symmetry": "Bu (⊥ b)", "relative_intensity": 100, "raman_active": false, "kinetic_energy": "O 48%, Al 46%", "motion": "stretches Al–O"}, {"frequency_cm-1": 656, "symmetry": "Au (∥ b)", "relative_intensity": 12, "raman_active": false, "kinetic_energy": "Al 57%, O 43%", "motion": "stretches Al–O"}, {"frequency_cm-1": 670, "symmetry": "Bg", "relative_intensity": null, "raman_active": true, "kinetic_energy": "Al 49%, O 47%", "motion": "stretches Al–O"}, {"frequency_cm-1": 748, "symmetry": "Au (∥ b)", "relative_intensity": 26, "raman_active": false, "kinetic_energy": "O 85%", "motion": "stretches As–O"}, {"frequency_cm-1": 760, "symmetry": "Bu (⊥ b)", "relative_intensity": 76, "raman_active": false, "kinetic_energy": "O 83%, As 16%", "motion": "stretches As–O"}, {"frequency_cm-1": 808, "symmetry": "Ag", "relative_intensity": null, "raman_active": true, "kinetic_energy": "O 86%", "motion": "stretches As–O"}, {"frequency_cm-1": 816, "symmetry": "Bg", "relative_intensity": null, "raman_active": true, "kinetic_energy": "O 91%", "motion": "stretches As–O"}, {"frequency_cm-1": 820, "symmetry": "Au (∥ b)", "relative_intensity": 61, "raman_active": false, "kinetic_energy": "O 83%", "motion": "stretches As–O"}, {"frequency_cm-1": 837, "symmetry": "Bu (⊥ b)", "relative_intensity": 32, "raman_active": false, "kinetic_energy": "O 82%, As 16%", "motion": "stretches As–O"}, {"frequency_cm-1": 845, "symmetry": "Bg", "relative_intensity": null, "raman_active": true, "kinetic_energy": "O 83%, As 16%", "motion": "stretches As–O"}, {"frequency_cm-1": 849, "symmetry": "Ag", "relative_intensity": null, "raman_active": true, "kinetic_energy": "O 80%", "motion": "stretches Al–O and As–O"}, {"frequency_cm-1": 851, "symmetry": "Bu (⊥ b)", "relative_intensity": 68, "raman_active": false, "kinetic_energy": "O 72%, Al 28%", "motion": "stretches Al–O"}, {"frequency_cm-1": 852, "symmetry": "Ag", "relative_intensity": null, "raman_active": true, "kinetic_energy": "O 77%, Al 18%", "motion": "stretches Al–O"}, {"frequency_cm-1": 863, "symmetry": "Au (∥ b)", "relative_intensity": 17, "raman_active": false, "kinetic_energy": "O 82%, Al 16%", "motion": "stretches Al–O"}, {"frequency_cm-1": 880, "symmetry": "Bg", "relative_intensity": null, "raman_active": true, "kinetic_energy": "O 80%, Al 17%", "motion": "stretches Al–O"}, {"frequency_cm-1": 907, "symmetry": "Bg", "relative_intensity": null, "raman_active": true, "kinetic_energy": "O 85%", "motion": "stretches As–O and Al–O"}, {"frequency_cm-1": 909, "symmetry": "Ag", "relative_intensity": null, "raman_active": true, "kinetic_energy": "O 85%", "motion": "stretches As–O and Al–O"}, {"frequency_cm-1": 931, "symmetry": "Au (∥ b)", "relative_intensity": 23, "raman_active": false, "kinetic_energy": "O 88%", "motion": "stretches As–O"}, {"frequency_cm-1": 933, "symmetry": "Au (∥ b)", "relative_intensity": 38, "raman_active": false, "kinetic_energy": "O 90%", "motion": "stretches As–O and Al–O"}, {"frequency_cm-1": 935, "symmetry": "Bg", "relative_intensity": null, "raman_active": true, "kinetic_energy": "O 93%", "motion": "stretches As–O and Al–O"}, {"frequency_cm-1": 941, "symmetry": "Bu (⊥ b)", "relative_intensity": 97, "raman_active": false, "kinetic_energy": "O 89%", "motion": "stretches As–O and Al–O"}, {"frequency_cm-1": 954, "symmetry": "Ag", "relative_intensity": null, "raman_active": true, "kinetic_energy": "O 90%", "motion": "stretches As–O and Al–O"}, {"frequency_cm-1": 972, "symmetry": "Bu (⊥ b)", "relative_intensity": 7, "raman_active": false, "kinetic_energy": "O 84%", "motion": "stretches As–O and Al–O"}]}, "structure": {"cell": {"a": 7.331, "b": 10.206, "c": 5.642, "beta": 100.26}, "sites": [["Cu", "4e", 0.0395, 0.1403, 0.0898], ["Al", "4e", 0.3535, 0.178, 0.5632], ["As", "4e", 0.2267, 0.6099, 0.9222], ["O", "4e", 0.0678, 0.6941, 0.0416], ["O", "4e", 0.1279, 0.5406, 0.6533], ["O", "4e", 0.2632, 0.2224, 0.2661], ["O", "4e", 0.3045, 0.0125, 0.6131], ["O", "4e", 0.405, 0.7032, 0.8757]], "relaxed_in": "r²SCAN", "starting_structure": "a measured one from the Crystallography Open Database"}, "ground_state": {"method": "r²SCAN", "program": "dft", "energy_above_hull_meV_per_atom": 0, "magnetic_order": "antiferromagnetic"}, "notes_on_the_results": {"notes": ["The second strongest line, at 941 cm⁻¹, is 97% as strong as the strongest, so a small error could make them change places.", "The Born charges, as means over directions and each element's atoms, are 1.89 for Cu, 2.92 for Al, 3.65 for As and −1.69 for O. A line's dipole needn't follow from the mean Born charges, since their principal values run from 1.33 to 2.33 for Cu, from 2.31 to 3.48 for Al and from −2.96 to −0.78 for O.", "The remaining notes are on the crystal's structure and ground state.", "Without a U, the gap in r²SCAN of a compound with moments on an open d shell can be several times too narrow."]}, "run_times": {"this_property": ["r²SCAN finite-difference Γ-point phonons with their ground state (32 atoms, 40 k-points, spin-polarised): 36 min on 16 vCPUs (AMD EPYC).", "r²SCAN single point with Berry-phase polarisation, 49 runs (32 atoms, 60 k-points, spin-polarised): 24 to 47 s each on 16 vCPUs (AMD EPYC), summing to 32 min.", "HSE06 single point (32 atoms, 12 k-points, spin-polarised): 1.9 min on 16 vCPUs (AMD EPYC).", "HSE06 DFPT permittivity and Born charges with their ground state (32 atoms, 12 k-points, further k-points of its own for the field's response, spin-polarised): 7.6 min on 32 vCPUs (AMD EPYC).", "Together these used 23 vCPU-hours."]}}